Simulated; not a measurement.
{"formula": "C12H18BaN8O10", "space_group": "C2", "property": "effective masses", "method": {"name": "r²SCAN+rVV10 without spin–orbit coupling or phonons, as the bare bands' conductivity masses, averaged over each edge's carriers at 300 K", "program": "The DFT code and BoltzTraP2 26.3.1"}, "notes": ["A carrier's mass is the harmonic mean over directions.", "The distance to the next band is the least at one k-point, among the states within 0.1 eV of the edge.", "Values are capped at 50 mₑ. A heavier mass is only rough, and the interpolation's noise can make it far too light.", "Coordinates of k are in the reciprocal axes of the conventional cell.", "The remaining notes are on the crystal's structure and ground state.", "The gap in r²SCAN+rVV10 is typically 20 to 30% too narrow, by our tests."], "caution": "Some of these results are doubtful; see the notes after them.", "values": {"electron_mass_mₑ": 7.7, "electron_masses_by_direction_mₑ": {"along b": 2.7, "at 2° from c": "over 50", "at 2° from the normal to the bc plane": "over 50"}, "electron_density_of_states_mass_mₑ": 8.3, "effective_density_of_conduction_states_at_300_K_per_cm3": 6e+20, "conduction_bottom_at": "near k = (0.11, 0.48, 0)", "distance_to_the_next_conduction_band_eV": 0.02, "hole_mass_mₑ": 3.3, "hole_masses_by_direction_mₑ": {"along b": 1.1, "at 11° from the normal to the ab plane": "over 50", "at 11° from a": "over 50"}, "hole_density_of_states_mass_mₑ": 8.5, "effective_density_of_valence_states_at_300_K_per_cm3": 6.2e+20, "valence_top_at": "near k = (0.11, 0.48, 0)", "distance_to_the_next_valence_band_eV": 0.0}, "structure": {"cell": {"a": 24.65, "b": 4.641, "c": 8.18, "beta": 103.92}, "sites": [["Ba", "2a", 0, 0.0157, 0], ["C", "4c", 0.0459, 0.4013, 0.3202], ["C", "4c", 0.0859, 0.5329, 0.4742], ["C", "4c", 0.1433, 0.579, 0.4379], ["C", "4c", 0.1857, 0.6966, 0.5834], ["C", "4c", 0.2228, 0.9868, 0.7855], ["C", "4c", 0.2387, 0.5977, 0.6521], ["O", "4c", 0.0213, 0.1706, 0.3399], ["O", "4c", 0.0408, 0.5307, 0.1826], ["O", "4c", 0.0831, 0.7609, 0.8668], ["O", "4c", 0.1218, 0.0471, 0.0711], ["O", "4c", 0.1677, 0.6765, 1.0123], ["N", "4c", 0.0897, 0.346, 0.6246], ["N", "4c", 0.1251, 0.8257, 0.9845], ["N", "4c", 0.1764, 0.9416, 0.668], ["N", "4c", 0.2386, 0.2845, 0.2203], ["H", "4c", 0.052, 0.243, 0.6153], ["H", "4c", 0.0683, 0.7403, 0.4991], ["H", "4c", 0.0971, 0.4721, 0.7322], ["H", "4c", 0.1215, 0.1871, 0.6368], ["H", "4c", 0.137, 0.7236, 0.3293], ["H", "4c", 0.1584, 0.3741, 0.3996], ["H", "4c", 0.199, 0.273, 0.1467], ["H", "4c", 0.2302, 0.161, 0.875], ["H", "4c", 0.2385, 0.9171, 0.3795]], "relaxed_in": "r²SCAN+rVV10", "starting_structure": "a measured one from the Crystallography Open Database"}, "ground_state": {"method": "r²SCAN+rVV10", "program": "dft", "energy_above_hull_meV_per_atom": 292, "magnetic_order": "none"}, "notes_on_the_results": {"notes": ["Electrons, whose edge lies at a point near k = (0.11, 0.48, 0): 2.69 mₑ along b, 57 at 2° from c and 470 at 2° from the normal to the bc plane, with a harmonic mean of 7.66. Their density-of-states mass, with all bands and valleys, is 8.30 mₑ. At the edge's own wavevector, the next band lies 0.06 eV higher. Among the states within 0.1 eV of the edge, that vertical distance falls to about 0.02 eV.", "Holes, whose edge lies at a point near k = (0.11, 0.48, 0): 1.12 mₑ along b, 99 at 11° from the normal to the ab plane and 200 at 11° from a, with a harmonic mean of 3.32. Their density-of-states mass, with all bands and valleys, is 8.49 mₑ. At the edge's own wavevector, the next band lies 0.05 eV lower. Among the states within 0.1 eV of the edge, that vertical distance falls to zero."], "on_the_method": {"known_error": "We have no test on bands as narrow as its electrons' and holes', whose masses depend strongly on the functional, and whose real carriers often hop as small polarons."}}, "run_times": {"this_property": ["r²SCAN+rVV10 single point with band energies, 6 runs (49 atoms, 25 k-points): from 11 s (bands at 2 k-points) to 87 s (bands at 320 k-points) on 16 vCPUs (AMD EPYC), summing to 5.5 min.", "BoltzTraP2, band interpolation and Boltzmann transport (49 atoms, 4 bands, 412 irreducible k-points): 4 s on 4 vCPUs (AMD EPYC).", "Together these used 88 vCPU-minutes."]}}